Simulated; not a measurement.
{"subject": "GaSb with Ge on 1.56% of the Ga sites (2.7×10²⁰ cm⁻³)", "series": ["Dopants on 1.56% of the Ga sites of GaSb (2.7×10²⁰ cm⁻³)", "Ge on Ga in GaSb"], "host": {"name": "GaSb", "space_group": "F-43m", "conventional_vectors_ang": {"a": [0.0, 0.0, -6.105], "b": [0.0, 6.105, 0.0], "c": [6.105, 0.0, 0.0]}, "about": "Its lattice was relaxed beforehand in our DFT code, with r²SCAN+rVV10.", "conduction_edge_at": "Γ", "valence_edge_at": "Γ"}, "cell": {"about": "One neutral dopant in a periodic cell with the undoped lattice, so the dopants form an ordered array, all of them substitutional, with no pairs, clusters or compensating defects. It doesn't show whether so much can be dissolved, or how much of it would be active in a real sample. In particular, one neutral dopant can't form a negative DX centre by taking another's electron.", "formula": "Ga63Sb64Ge", "nearest_dopants_apart_ang": 17.3, "vectors_ang": [[0.0, 12.209, 12.209], [12.209, 0.0, 12.209], [12.209, 12.209, 0.0]]}, "structure": {"method": "r²SCAN in VASP 6.6.1 (our patched build), on a k-mesh of 3×3×3, through Γ, with our own optimiser. PBEsol first relaxed 6 starts with no symmetry in a cell of 64 atoms: the dopant on its site, with its neighbours moved out or in, with a bond broken in either of two ways, and shaken. r²SCAN then relaxed the lowest few there, each with the symmetry that it nearly had, and the best once more with no symmetry and a bond stretched. The lowest, and up to three others that might be lower at this concentration, were then relaxed in this cell. A form with less symmetry is taken only if it's lower by about 0.03 eV. In r²SCAN, a dopant whose valence differs from the replaced atom's began with a moment, and unless one is given lost it, or was lower without it. A hybrid's own relaxation, which wasn't run, might trap a carrier that this leaves free.", "site": "Ga site, beside 4 Sb", "point_group": "-43m", "keeps_the_site's_symmetry": true, "dopant's_move_ang": 0.0, "bonds_ang": ["Sb 2.683", "Sb 2.683", "Sb 2.683", "Sb 2.683"], "the_replaced_atom's_bonds_ang": ["Sb 2.643", "Sb 2.643", "Sb 2.643", "Sb 2.643"], "atoms_near_the_dopant_ang": ["Ge 0.000 0.000 0.000", "Sb 1.549 -1.549 -1.549", "Sb 1.549 1.549 1.549", "Sb -1.549 -1.549 1.549", "Sb -1.549 1.549 -1.549"]}, "lattice_strain": {"no_result": "It's left out, as this cell's k-mesh is too coarse. "}, "bands": {"method": "Each method is a self-consistent run in VASP 6.6.1 (our patched build) on the structure above, with a Gaussian smearing of 0.08 eV and no spin–orbit coupling. Our own script unfolds its orbitals by projecting them on the host's Bloch states. A doped cell's band edge is where most of the weight of the host's edge state has gone, so the dopant's own states may lie in the gap beyond it. Where the dopant splits degenerate states, an edge or valley is the mean of those that fold onto one k-point of the cell. Changes are from the same cell with no dopant, and an edge's own shift is against the mean potential at the cores of the host's atoms beyond the dopant's neighbours. A share on an atom is that of the weight within all the atoms' spheres. Carriers count as free where over half of their orbital (or 35%, if that gives a whole number of them) lies on the host's few states nearest the edge, or nearly all on its nearest dozen, and the edge itself holds some. Two filled orbitals that share one such state evenly count as one. The plane waves reach 430 eV, with the PAW files Ga_d_GW, Ge_d_GW and Sb_GW. The undoped host's Fermi surface for that many carriers comes from fine k-meshes of its primitive cell, in the same method, at 0 K, and gives the rigid bands' values. The unfolded band's shift and slope at 2 pairs of k-points then give the values with the dopant, and those with the same carriers in a uniform background in its place. Those points lie away from the array's Bragg planes, on HSE06's surface for the nearest of 0.5, 1, 2 or 3 carriers in the cell. An ordered array also slows an orbital just by mixing in the host's states that it folds nearby, as a random alloy wouldn't. So the slope is divided by that which the same mixture of up to 14 of the nearest would have in the rigid bands. The Fermi level and the edges keep the array's repulsion between those states, except among nearly level ones, whose mean is taken. The optical mass is ne²/ε₀ωp², with ωp unscreened, so a measured plasma edge lies lower by about √ε∞. It has no enhancement by phonons. None of these functionals has the carriers' dynamical screening, which narrows a real doped crystal's gap, and only the hybrid has part of their exchange. The absorption edge is the lowest vertical transition that the carriers don't block, whether or not it's allowed, with no excitons or band tails. The band that holds no carriers is taken to shift as its edge does.", "known_error": "The masses missed our check against measured plasma energies: for 10 pairs of host and dopant, HSE06's median error was 32%, and the meta-GGAs' 19 to 34%. In HSE06, Mo in In₂O₃ got no mass, and counts as a miss. P in Ge was within 1%, Sn in In₂O₃ about 10% too light, C in GaAs 45% too heavy, and Nb in SrTiO₃ 65% too light. Two labs' masses for Al in ZnO themselves differ by a factor of 1.8. The rise of the absorption edge, or of the Fermi level over the valence edge, missed our check: for 10 donors in oxides and GaN, HSE06's was always above the measured one, by a median of 0.24 eV, or 82%, and the meta-GGAs' by 0.23 to 0.29 eV. It had the right order in 39 of the 41 pairs of one lab's samples that differ by over 0.05 eV. The gap's narrowing by carriers missed our check: for Si in β-Ga₂O₃ and Zn in GaAs, HSE06 gave only about 12% of that inferred from measurements, and the meta-GGAs about 5%. In our tests on F in ZnO and Al in Si, a cutoff of 620 eV with finer grids moved the meta-GGAs' change of gap, Fermi level and mass by at most 1%. For Al in 54 atoms of Si, a finer k-mesh moved HSE06's by 3%, 1% and under 1%. The array's shape matters. For 147 dopants in two shapes of cell, scaled to one concentration, r²SCAN's change of gap differed by a median of 0.012 eV (28% of it), and for one in ten by over 0.04 eV, or more than its own size. Between two shapes of cell, for 120 donors and acceptors in r²SCAN, the dopant's effect on the Fermi level differed by a median of 0.006 eV (2% of its depth), and for one in ten by over 0.04 eV (9%). Its effect on the mass differed by under 4% of the mass for nine in ten.", "r²SCAN, a meta-GGA": {"k_mesh": "3×3×3, through Γ", "spin": "It was started with a moment, and lost it.", "outcome": "Each dopant gives 1 free electron to the host's conduction band, or 2.7×10²⁰ cm⁻³.", "conduction_edge": {"note": "It isn't well defined, since the dopant spreads its weight over levels that lie well apart.", "split_between": [{"shift_eV": -0.199, "weight_percent": 44}, {"shift_eV": 0.056, "weight_percent": 52}]}, "valence_edge": {"shift_eV": -0.021, "weight_kept_percent": 100, "on_the_dopant_percent": 0.2}, "next_valleys": [{"band": "conduction", "at": "L", "from_the_edge_when_undoped_eV": 0.194, "change_eV": null}, {"band": "conduction", "at": "0.81 of the way from Γ to X", "from_the_edge_when_undoped_eV": 0.558, "change_eV": null}], "free_electrons": {"undoped_in_a_uniform_background": {"gap_change_eV": 0.0, "fermi_level_above_the_conduction_edge_eV": 0.422, "absorption_edge's_rise_eV": 0.437, "optical_mass_in_electron_masses": 0.151, "unscreened_plasma_energy_eV": 1.58}, "undoped_with_rigid_bands": {"fermi_level_above_the_conduction_edge_eV": 0.424, "absorption_edge's_rise_eV": 0.439, "optical_mass_in_electron_masses": 0.151, "unscreened_plasma_energy_eV": 1.58, "states_at_the_fermi_level_per_eV_cm3": 1.9e+21}, "rigid_bands'_change_with_spin_orbit_coupling": {"fermi_level's_depth_eV": -0.004, "optical_mass_percent": 1}}, "notes": ["We couldn't follow the unfolded band at the sampled k-points, where the dopant mixes strongly with it or another band crosses it, so it's given no Fermi level or mass."]}, "TASK, a meta-GGA made for band gaps": {"k_mesh": "3×3×3, through Γ", "spin": "It was started with a moment, and lost it.", "outcome": "Each dopant gives 1 free electron to the host's conduction band, or 2.7×10²⁰ cm⁻³.", "conduction_edge": {"note": "It isn't well defined, since the dopant spreads its weight over levels that lie well apart.", "split_between": [{"shift_eV": -0.244, "weight_percent": 40}, {"shift_eV": 0.05, "weight_percent": 56}]}, "valence_edge": {"shift_eV": -0.022, "weight_kept_percent": 100, "on_the_dopant_percent": 0.2}, "next_valleys": [{"band": "conduction", "at": "L", "from_the_edge_when_undoped_eV": 0.217, "change_eV": null}, {"band": "conduction", "at": "0.81 of the way from Γ to X", "from_the_edge_when_undoped_eV": 0.67, "change_eV": null}], "free_electrons": {"undoped_in_a_uniform_background": {"gap_change_eV": -0.001, "fermi_level_above_the_conduction_edge_eV": 0.427, "absorption_edge's_rise_eV": 0.448, "optical_mass_in_electron_masses": 0.158, "unscreened_plasma_energy_eV": 1.55}, "undoped_with_rigid_bands": {"fermi_level_above_the_conduction_edge_eV": 0.431, "absorption_edge's_rise_eV": 0.453, "optical_mass_in_electron_masses": 0.158, "unscreened_plasma_energy_eV": 1.55, "states_at_the_fermi_level_per_eV_cm3": 2e+21}}, "notes": ["We couldn't follow the unfolded band at the sampled k-points, where the dopant mixes strongly with it or another band crosses it, so it's given no Fermi level or mass."]}, "LAK, a meta-GGA made for gaps and bonding": {"k_mesh": "3×3×3, through Γ", "spin": "It was started with a moment, and lost it.", "outcome": "Each dopant gives 1 free electron to the host's conduction band, or 2.7×10²⁰ cm⁻³.", "conduction_edge": {"note": "It isn't well defined, since the dopant spreads its weight over levels that lie well apart.", "split_between": [{"shift_eV": -0.25, "weight_percent": 32}, {"shift_eV": 0.028, "weight_percent": 62}]}, "valence_edge": {"shift_eV": -0.02, "weight_kept_percent": 100, "on_the_dopant_percent": 0.2}, "next_valleys": [{"band": "conduction", "at": "L", "from_the_edge_when_undoped_eV": 0.129, "change_eV": null}, {"band": "conduction", "at": "0.81 of the way from Γ to X", "from_the_edge_when_undoped_eV": 0.464, "change_eV": null}], "free_electrons": {"undoped_in_a_uniform_background": {"gap_change_eV": -0.003, "fermi_level_above_the_conduction_edge_eV": 0.348, "absorption_edge's_rise_eV": 0.359, "optical_mass_in_electron_masses": 0.16, "unscreened_plasma_energy_eV": 1.54}, "undoped_with_rigid_bands": {"fermi_level_above_the_conduction_edge_eV": 0.349, "absorption_edge's_rise_eV": 0.363, "optical_mass_in_electron_masses": 0.16, "unscreened_plasma_energy_eV": 1.54, "states_at_the_fermi_level_per_eV_cm3": 2e+21}}, "notes": ["We couldn't follow the unfolded band at the sampled k-points, where the dopant mixes strongly with it or another band crosses it, so it's given no Fermi level or mass."]}, "no_result": {"HSE06": "It wasn't run in this cell."}}, "run_times": ["PBEsol relaxation of a doped cell in VASP, 6 runs (64 atoms): 126 to 242 s each on 16 vCPUs (AMD EPYC).", "r²SCAN relaxation of a doped cell in VASP, 3 runs (64 to 128 atoms): 1,400 to 6,019 s each on 32 vCPUs (AMD EPYC, Intel Xeon).", "r²SCAN bands of the doped cell in VASP, 2 runs (128 atoms): 4,016 to 9,236 s each on 32 vCPUs (AMD EPYC).", "r²SCAN relaxation of a doped cell in VASP (128 atoms): 4,391 s on 60 vCPUs (AMD EPYC).", "r²SCAN bands of the undoped cell in VASP (128 atoms): 4,865 s on 32 vCPUs (AMD EPYC).", "r²SCAN bands of the undoped cell with carriers in a uniform background in VASP (128 atoms): 7,520 s on 32 vCPUs (Intel Xeon).", "TASK bands of the doped cell in VASP (128 atoms): 9,756 s on 32 vCPUs (AMD EPYC).", "TASK bands of the undoped cell in VASP (128 atoms): 8,725 s on 32 vCPUs (AMD EPYC).", "TASK bands of the undoped cell with carriers in a uniform background in VASP (128 atoms): 9,955 s on 32 vCPUs (AMD EPYC).", "LAK bands of the doped cell in VASP (128 atoms): 10,255 s on 32 vCPUs (AMD EPYC).", "LAK bands of the undoped cell in VASP (128 atoms): 3,931 s on 32 vCPUs (Intel Xeon).", "LAK bands of the undoped cell with carriers in a uniform background in VASP (128 atoms): 3,638 s on 32 vCPUs (AMD EPYC).", "r²SCAN stress of the doped cell in VASP (128 atoms): 11,252 s on 60 vCPUs (AMD EPYC).", "r²SCAN stress of the undoped cell in VASP (128 atoms): 9,825 s on 60 vCPUs (Intel Xeon)."]}